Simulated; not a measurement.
{"formula": "KCu3Se2", "space_group": "C2/m", "property": "Seebeck coefficient against doping and temperature", "of": {"carriers": "holes"}, "method": {"name": "Boltzmann equation at a constant relaxation time, on HSE06's bands with spin–orbit coupling, as our own script fitted them to its levels and r²SCAN's", "program": "The DFT code and BoltzTraP2 26.3.1", "known_error": "In our tests on 16 doped crystals with gaps under 1 eV in r²SCAN, it missed 66 measured coefficients by 20 μV/K in the median, and nine in ten by under 70."}, "notes": ["BoltzTraP2 interpolated the bands from 422 k-points that symmetry leaves distinct, and misses further points near the edges by about 6 meV.", "Each mass is that of one parabolic band with as many holes and the same conductivity or Seebeck coefficient. Those are of the holes alone, and count the undoped crystal's own among them.", "While one sign of carrier conducts, the coefficient depends on how the relaxation time changes with energy, and not on its length. The second set of values has scattering in proportion to the density of states, which in doped crystals missed measurements by more, nearly always falling short, and sometimes had the wrong sign.", "The highest power factor is sought among the dopings of 10¹⁷ to 10²¹ per cm³ that give the coefficient the carriers' own sign, and leave the Fermi level within 0.5 eV of the gap.", "Doping only moves the Fermi level in the static crystal's bands, which is crude at 10²¹ per cm³. Phonon drag and polarons are left out, and whether the crystal can be so doped or so heated isn't calculated.", "The remaining notes are on the crystal's structure and ground state.", "r²SCAN puts Cu's and Ag's filled d levels too high, so such a compound's gap is typically 0.6 to 1.1 eV too narrow, and can close."], "caution": "Some of these results are doubtful; see the notes after them.", "structure": {"cell": {"a": 15.172, "b": 3.995, "c": 8.4, "beta": 112.23}, "sites": [["K", "4i", 0.1356, 0, 0.0477], ["Cu", "4i", 0.0603, 0, 0.4135], ["Cu", "4i", 0.3106, 0, 0.5527], ["Cu", "4i", 0.4143, 0, 0.3775], ["Se", "4i", 0.1976, 0, 0.6878], ["Se", "4i", 0.4777, 0, 0.7663]], "relaxed_in": "r²SCAN", "starting_structure": "a calculated one from the Open Quantum Materials Database"}, "values": {"net_doping_per_cm3": [1e+18, 1e+19, 1e+20, 1e+21], "seebeck_coefficient_microvolt_per_K": {"300 K": [572, 374, 176, 38], "600 K": [634, 436, 238, 79], "900 K": [635, 483, 287, 117]}, "seebeck_coefficient_with_scattering_by_density_of_states_microvolt_per_K": {"300 K": [556, 358, 163, -4], "600 K": [608, 410, 211, 29], "900 K": [138, 436, 246, 63]}, "seebeck_coefficient_by_axis_microvolt_per_K": {"best conducting": {"300 K": [573, 374, 176, 25], "600 K": [629, 430, 232, 65], "900 K": [659, 473, 276, 104]}, "second": {"300 K": [562, 364, 171, 125], "600 K": [706, 508, 320, 157], "900 K": [635, 573, 379, 179]}, "third": {"300 K": [584, 385, 187, 12], "600 K": [633, 435, 236, 57], "900 K": [95, 464, 276, 99]}}, "conductivity_over_relaxation_time_1e18_per_ohm_m_s": {"300 K": [0.051, 0.51, 5.0, 31], "600 K": [0.044, 0.44, 4.3, 30], "900 K": [0.039, 0.37, 3.6, 29]}, "conductivity_over_relaxation_time_by_axis_1e18_per_ohm_m_s": {"best conducting": {"300 K": [0.14, 1.4, 14, 80], "600 K": [0.12, 1.2, 12, 75], "900 K": [0.1, 0.98, 9.5, 69]}, "second": {"300 K": [0.0081, 0.08, 0.75, 13], "600 K": [0.0085, 0.085, 0.87, 14], "900 K": [0.012, 0.11, 1.1, 15]}, "third": {"300 K": [0.0036, 0.036, 0.37, 2.3], "600 K": [0.0033, 0.033, 0.32, 2.1], "900 K": [0.0045, 0.027, 0.27, 1.9]}}, "undoped_seebeck_coefficient_microvolt_per_K": {"600 K": -337, "900 K": -241}, "undoped_seebeck_coefficient_with_scattering_by_density_of_states_microvolt_per_K": {"600 K": -826, "900 K": -552}, "undoped_seebeck_coefficient_by_axis_microvolt_per_K": {"best conducting": {"600 K": 322, "900 K": 244}, "second": {"600 K": -888, "900 K": -629}, "third": {"600 K": -758, "900 K": -470}}, "undoped_conductivity_over_relaxation_time_1e18_per_ohm_m_s": {"600 K": 0.00033, "900 K": 0.015}, "undoped_conductivity_over_relaxation_time_by_axis_1e18_per_ohm_m_s": {"best conducting": {"600 K": 0.00043, "900 K": 0.018}, "second": {"600 K": 0.00034, "900 K": 0.016}, "third": {"600 K": 0.00023, "900 K": 0.011}}, "undoped_carriers_of_each_sign_per_cm3": {"600 K": 2100000000000000.0, "900 K": 1.1e+17}, "fermi_level_below_the_valence_band_top_eV": {"300 K": [-0.12, -0.06, 0.01, 0.19], "600 K": [-0.28, -0.16, -0.03, 0.17], "900 K": [-0.46, -0.28, -0.1, 0.15]}, "conductivity_mass_in_electron_masses": {"300 K": [0.55, 0.55, 0.56, 0.9], "600 K": [0.64, 0.64, 0.66, 0.92], "900 K": [0.75, 0.76, 0.78, 0.99]}, "seebeck_mass_in_electron_masses": {"300 K": [1.8, 1.8, 1.7, 1.3], "600 K": [1.5, 1.5, 1.4, 1.4], "900 K": [1.4, 1.4, 1.4, 1.4]}, "highest_power_factor_over_relaxation_time_1e10_W_per_m_K2_s": {"300 K": 16, "600 K": 27, "900 K": 41}, "doping_at_that_power_factor_per_cm3": {"300 K": 1e+20, "600 K": 2e+20, "900 K": 5e+20}, "seebeck_coefficient_at_that_power_factor_microvolt_per_K": {"300 K": 176, "600 K": 175, "900 K": 162}, "gap_of_these_bands_eV": 1.02}, "ground_state": {"method": "r²SCAN", "program": "dft", "energy_above_hull_meV_per_atom": 23, "magnetic_order": "none"}, "notes_on_the_results": {"notes": ["The bands are r²SCAN's, corrected by a fit to HSE06's own levels at 39 k-points. Near the edges the fit misses a point that is left out of it by about 7 meV, on average.", "The bands have a gap of 1.02 eV, against a gap of 0.38 eV in r²SCAN with spin–orbit coupling.", "Within 0.3 eV of their top, the valence bands have maxima at the zone-boundary point k = (0, 0, 0.5) (one valley), at Γ (one valley, 0.18 eV lower) and at Γ (one valley, 0.29 eV lower). Here k is in the reciprocal axes of the conventional cell. Valleys with a barrier of under 15 meV between them count as one.", "The undoped crystal's own electrons and holes change the coefficient by 10 μV/K or more up to 10¹⁸ per cm³ at 900 K, and the second set's often at heavier doping and lower temperature too. Those values hang on the gap, and on giving electrons and holes the same relaxation time.", "The undoped values hang on the gap, and the coefficient above all on the assumption that electrons and holes have the same relaxation time. At 600 K they hold only for a perfect crystal, since a real one's defects can outnumber so few carriers. At 600 K the coefficient can be tens of μV/K off, since the sums count no state over 18 kT from the Fermi level. At 300 K the gap is too wide for the sums to give them.", "The values without an axis are for grains of all orientations side by side. In so low a symmetry the axes are the conductivity's principal ones, which are found anew at each doping and temperature. It can conduct under 5% as well along the third as it does at best, so the coefficient there is of little use, and a few carriers of the other sign can set it.", "The remaining notes are on the crystal's structure and ground state.", "Learned potentials relaxed some other structures of this formula and put them higher, and DFT didn't calculate them, so one may still be lower."]}, "run_times": {"this_property": ["r²SCAN+SOC single point with band energies, 8 runs (12 atoms, 80 k-points): from 11 s (bands at 9 k-points) to 69 s (bands at 58 k-points) on 16 vCPUs, summing to 4.8 min.", "Gaussian-process model of a hybrid's correction to the bands, 3 runs: 2 s each on 4 vCPUs (AMD EPYC), summing to 6 s.", "HSE06+SOC single point with band energies, 4 runs (12 atoms, 20 k-points, light settings): from 57 s (bands at 9 k-points) to 1.9 min (bands at 6 k-points) on 32 vCPUs, summing to 6.3 min.", "BoltzTraP2, band interpolation and Boltzmann transport (12 atoms, 7 bands, 422 irreducible k-points): 7 s on 4 vCPUs (AMD EPYC).", "BoltzTraP2, band interpolation and search for valleys (12 atoms, 7 bands, 422 irreducible k-points): 6 s on 4 vCPUs (AMD EPYC).", "Together these used 4.7 vCPU-hours."]}}